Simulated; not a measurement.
{"formula": "SbH4PO4F6", "space_group": "C2/c", "property": "orbital make-up of the electronic states", "method": {"name": "r²SCAN+rVV10, with Löwdin's projections of the states", "program": "our DFT code", "known_error": "In our tests on 61 crystals, our DFT code and VASP agreed within 0.05 eV on a centre and 1 point on a share nine times in ten, but another choice of orbitals often changes a share by 10 to 60% of itself, and typically moves a centre by 0.1 eV, or by 0.3 for an early metal's d and 0.7 for a metal's p."}, "notes": ["Our DFT code projects the states on free atoms' orbitals, made orthogonal by Löwdin's method, and our own script averages over energy, so counts and shares are approximate.", "A shell's centre is the mean energy of the middle 80% of its filled states, over all its element's atoms, and its marks are the means around their 10% and 90% points. Its count includes its share of the bonds, so a formally empty shell has one too.", "What a shell has below the lowest energy that is counted, as in the 2s bands of N, O and F, is left out, so its count can be short.", "Energies are from the valence-band top, and states are counted down to −12 eV, or −17 for Sb 5s. A shell may have gaps between its marks, so its centre is a mean and needn't be a level. Weight in a distant band can pull a mark far out, and the centre too.", "The shares of the highest filled and the lowest empty state are means over any states that are degenerate with them. Those within 0.3 eV can differ, since a flatter band nearby can outweigh that state.", "The rest of the states lies in shells that aren't named, such as most elements' outer s, or in no orbital, as between the atoms.", "These states are calculated without spin–orbit coupling, which would split Sb 5p.", "The remaining notes are on the crystal's structure and ground state.", "In a crystal of molecules, the gap in r²SCAN+rVV10 was typically 35 to 45% narrower than by G₀W₀ in our tests."], "values": {"filled_shells": {"Sb 5s": {"electrons_per_atom": 0.6, "centre_eV": -7.54, "lower_mark_eV": -7.9, "upper_mark_eV": -7.1}, "Sb 5p": {"electrons_per_atom": 0.8, "centre_eV": -4.33, "lower_mark_eV": -4.7, "upper_mark_eV": -2.9}, "H 1s": {"electrons_per_atom": 0.3, "centre_eV": -6.9, "lower_mark_eV": -9.3, "upper_mark_eV": -4.3}, "P 3p": {"electrons_per_atom": 1.1, "centre_eV": -5.31, "lower_mark_eV": -7.9, "upper_mark_eV": -2.7}, "O 2p": {"electrons_per_atom": 5.0, "centre_eV": -2.83, "lower_mark_eV": -7.6, "upper_mark_eV": -0.3}, "F 2p": {"electrons_per_atom": 5.6, "centre_eV": -2.26, "lower_mark_eV": -4.7, "upper_mark_eV": -1.2}}, "shares_within_0.3_eV_of_the_valence_band_top_percent": {"O 2p": 95, "F 2p": 3, "the rest": 1}, "shares_within_0.3_eV_of_the_conduction_band_bottom_percent": {"Sb 5s": 48, "F 2p": 30, "H 1s": 10, "O 2p": 2, "the rest": 11}, "shares_of_the_highest_filled_state_percent": {"O 2p": 95, "F 2p": 4, "the rest": 1}, "shares_of_the_lowest_empty_state_percent": {"Sb 5s": 46, "F 2p": 27, "H 1s": 13, "O 2p": 2, "the rest": 13}}, "structure": {"cell": {"a": 6.625, "b": 7.617, "c": 14.058, "beta": 95.48}, "sites": [["Sb", "4a", 0, 0, 0], ["H", "8f", 0.0454, 0.4519, 0.1059], ["H", "8f", 0.1995, 0.2085, 0.6925], ["P", "4e", 0, 0.3719, 0.25], ["O", "8f", 0.0144, 0.4981, 0.6667], ["O", "8f", 0.1807, 0.2454, 0.2687], ["F", "8f", 0.0162, 0.1096, 0.6225], ["F", "8f", 0.0873, 0.2127, 0.0592], ["F", "8f", 0.2271, 0.4398, 0.5128]], "relaxed_in": "r²SCAN+rVV10", "starting_structure": "a calculated one from the Materials Project"}, "ground_state": {"method": "r²SCAN+rVV10", "program": "our DFT code", "energy_above_hull_meV_per_atom": 0, "magnetic_order": "none"}, "run_times": {"this_property": ["Our DFT code, r²SCAN+rVV10 single point with density of states (32 atoms, 75 k-points, 484-point k-mesh for the density of states): 51 s on 16 vCPUs (AMD EPYC)."]}}